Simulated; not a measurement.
{"formula": "Hf2Pd2GaSb", "space_group": "I-42d", "property": "electric field gradients and quadrupole couplings", "method": {"name": "r²SCAN", "program": "dft", "known_error": "In our tests on 74 crystals, 83 quadrupole couplings of various elements lay typically 10% from the measured ones, and within 25% four times in five, though small ones can be far off."}, "notes": ["The gradients are for atoms at rest. Vzz is the tensor's principal value of largest size. A coupling is the size of eQVzz/h, for the isotope's tabulated quadrupole moment Q (Stone, IAEA, INDC(NDS)-0833, 2021).", "Spin–orbit coupling is left out, which can move the gradients at and beside Hf and Sb. In our tests it moved some heavy elements' by next to nothing, and Bi's in Bi₂Se₃ by over half.", "The remaining notes are on the crystal's structure and ground state.", "In an intermetallic compound, boride, carbide or silicide of a transition metal, the gap in r²SCAN can be too wide as well as too narrow."], "caution": "Some of these results are doubtful; see the notes after them.", "structure": {"cell": {"a": 6.235, "c": 12.431}, "sites": [["Hf", "8c", 0, 0, 0.2435], ["Pd", "8d", 0.2469, 0.25, 0.125], ["Ga", "4a", 0, 0, 0], ["Sb", "4b", 0, 0, 0.5]], "relaxed_in": "r²SCAN", "starting_structure": "a calculated one from the Open Quantum Materials Database"}, "values": {"sites": {"Hf": {"Vzz_1e21_V_per_m2": 6.95, "asymmetry": 0.93, "isotope": "177Hf", "quadrupole_coupling_size_MHz": 566, "highest_NQR_line_MHz": 110}, "Pd": {"Vzz_1e21_V_per_m2": null}, "Ga": {"Vzz_1e21_V_per_m2": -1.22, "asymmetry": 0.0, "isotope": "69Ga", "quadrupole_coupling_size_MHz": 5.03, "highest_NQR_line_MHz": 2.52}, "Sb": {"Vzz_1e21_V_per_m2": 2.13, "asymmetry": 0.0, "Vzz_axis": "along c", "isotope": "121Sb", "quadrupole_coupling_size_MHz": 27.9, "highest_NQR_line_MHz": 8.37}}}, "ground_state": {"method": "r²SCAN", "program": "dft", "energy_above_hull_meV_per_atom": 0, "magnetic_order": "none"}, "notes_on_the_results": {"notes": ["In 10²¹ V/m², Vzz comes out as −6.86 (asymmetry 0.90) at Pd. That isn't given as a value, since it's what is left of large parts that cancel, on which our codes have disagreed.", "By Löwdin's projections, Sb's p orbital along the axis of Vzz holds 1.24 electrons, and the two across it 1.25 each on average. These counts move charge from anions to cations, so they compare only between sites with like neighbours, and to about 0.03 electron. In our tests an imbalance of under 0.2 electron followed the gradient poorly.", "Where the asymmetry is near 1, Vzz's sign and axis say little."]}, "run_times": {"this_property": ["r²SCAN single point with electric field gradients (12 atoms, 147 k-points): 25 s on 4 vCPUs (AMD EPYC).", "r²SCAN single point (12 atoms, 147 k-points): 34 s on 4 vCPUs (AMD EPYC).", "Together these used 3.9 vCPU-minutes."]}}